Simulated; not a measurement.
{"formula": "NiU3O10", "space_group": "P-1", "property": "lattice thermal conductivity", "of": {"temperature_K": 300}, "method": {"name": "the phonons' Boltzmann equation with three-phonon, four-phonon and isotope scattering but none by spins, and wave-like tunnelling between branches, on forces from r²SCAN+U", "program": "The DFT code, phono3py 4.13 and FourPhonon 1.3, with our own scripts for the force constants", "known_error": "In our test of r²SCAN near 300 K on 44 crystals that are bonded in three dimensions, it lay typically 13% above single crystals' measured values and 50% above polycrystals', and one in ten was off by a factor of 2. None of those was a metal or a magnet, or held hydrogen."}, "notes": ["The crystal is taken as perfectly ordered, and any mixing of its elements on one kind of site, as in a solid solution, would usually lower the conductivity, and greatly if their masses differ widely.", "The conductivity is a mean over directions, for the perfect lattice as it is at 0 K, whether or not that survives to this temperature.", "The force constants were fitted to the forces in 70 randomly displaced supercells, with Born charges found by perturbation theory with PBEsol+U, on the crystal as relaxed in that, with a U of 6.2 eV on Ni.", "The forces are those of the antiferromagnetic state that was calculated, at 0 K. Heat that the spins carry is left out, and so is their scattering of phonons. That scattering would lower the lattice's part, above all where the spins are disordered. In our test at 300 K, MnF₂, MnO and MnTe, and NiO and Fe₂O₃ with a U, came out at 0.7 to 1.4 times their measured conductivities, but Cr₂O₃ at 3.4 times.", "The strongest bonds set the cubic forces' share, which says little of a loosely held atom.", "The carriers' medians are weighted by the heat that each mode carries, and that of the free path needn't be the product of the other two. These medians follow whichever modes still carry the heat, so more scattering can raise them.", "Branches are counted from the lowest at each wavevector.", "The phonons' mesh has 567 wavevectors, and a listed mode's share of the heat is that of all its equivalent wavevectors together. The modes nearest Γ also stand for the longer waves that the mesh misses, so their shares, and those of the lowest frequencies, depend on the mesh.", "Tunnelling between branches is in the conductivity, and is left out of the shares of the heat and of the medians.", "An element's sites are numbered in the order in which the structure lists them.", "The heat capacity and the diffusivity too are the vibrations' alone.", "Wavevectors q are in the reciprocal axes of the conventional cell.", "The vibrations are calculated without spin–orbit coupling, which can shift them with such heavy atoms.", "The remaining notes are on the crystal's structure and ground state.", "In our tests on oxides of divalent Mn or Ni, the gap in r²SCAN with a U was mostly too narrow, by up to 1.8 eV.", "With spin–orbit coupling a gap in r²SCAN+U is usually too narrow, so it needn't be nearer the real one than the gap without.", "r²SCAN+U can choose the wrong magnetic order, or give one to a crystal that really has none."], "values": {"conductivity_W_per_m_K": 4.9, "conductivity_by_axis_W_per_m_K": {"a": 4.7, "b": 5.2, "c": 4.3}, "principal_conductivities_W_per_m_K": [4.2, 4.6, 5.7], "isotopically_pure_conductivity_W_per_m_K": 4.9, "conductivity_in_100_nm_grains_W_per_m_K": 3.5, "conductivity_by_axis_within_one_100_nm_grain_W_per_m_K": {"a": 3.4, "b": 3.9, "c": 3.1}, "frequency_below_which_heat_is_carried_in_100_nm_grains_cm-1": {"50%": 64, "90%": 289}, "percent_of_heat_by_the_lowest_three_branches_in_100_nm_grains": 63, "lattice_thermal_diffusivity_mm2_per_s": 2.1, "isochoric_heat_capacity_MJ_per_m3_K": 2.3, "heat_carriers": {"median_free_path_nm": 29, "median_speed_km_per_s": 2.5, "median_lifetime_ps": 10, "percent_of_heat_capacity_that_carries_half_the_heat": 1.2}, "frequency_below_which_heat_is_carried_cm-1": {"50%": 51, "90%": 227}, "percent_of_heat_by_frequency_cm-1": {"0 to 50": 47, "50 to 100": 30, "100 to 150": 8, "150 to 200": 3, "200 to 250": 3, "250 to 300": 2, "300 to 350": 1, "350 to 400": 1, "400 to 450": 0, "over 450": 5}, "percent_of_heat_by_branch": {"1": 31, "2": 24, "3": 19, "4": 3, "5": 2, "6": 2, "7 to 42": 20}, "modes_that_carry_the_most_heat": [{"branch": 1, "at": "q = (1/9, 0, 0)", "equivalent_wavevectors": 2, "frequency_cm-1": 18, "speed_km_per_s": 2.7, "lifetime_ps": 110, "percent_of_heat": 2.4}, {"branch": 3, "at": "q = (1/9, 0, 0)", "equivalent_wavevectors": 2, "frequency_cm-1": 33, "speed_km_per_s": 5.2, "lifetime_ps": 25, "percent_of_heat": 2.0}, {"branch": 3, "at": "q = (0, 1/9, 0)", "equivalent_wavevectors": 2, "frequency_cm-1": 34, "speed_km_per_s": 5.1, "lifetime_ps": 23, "percent_of_heat": 1.7}, {"branch": 1, "at": "q = (0, 1/9, 0)", "equivalent_wavevectors": 2, "frequency_cm-1": 18, "speed_km_per_s": 2.7, "lifetime_ps": 75, "percent_of_heat": 1.6}, {"branch": 3, "at": "q = (0, 0, 1/7)", "equivalent_wavevectors": 2, "frequency_cm-1": 34, "speed_km_per_s": 5.1, "lifetime_ps": 21, "percent_of_heat": 1.5}, {"branch": 1, "at": "q = (0, 0, 1/7)", "equivalent_wavevectors": 2, "frequency_cm-1": 18, "speed_km_per_s": 2.6, "lifetime_ps": 74, "percent_of_heat": 1.4}, {"branch": 3, "at": "q = (1/9, 0, 1/7)", "equivalent_wavevectors": 2, "frequency_cm-1": 44, "speed_km_per_s": 4.9, "lifetime_ps": 20, "percent_of_heat": 1.3}, {"branch": 1, "at": "q = (1/9, 1/9, 1/7)", "equivalent_wavevectors": 2, "frequency_cm-1": 21, "speed_km_per_s": 2.4, "lifetime_ps": 65, "percent_of_heat": 1.1}], "heat_capacity_weighted_anharmonic_linewidth_percent_of_frequency": 2.1, "cubic_forces_at_classical_thermal_displacements_percent_of_harmonic": 15, "four_phonon_percent_of_heat_carrying_phonons_scattering": 7, "tunnelling_percent_of_conductivity": 7}, "structure": {"cell": {"a": 5.497, "b": 5.554, "c": 7.569, "alpha": 70.76, "beta": 70.64, "gamma": 73.11}, "sites": [["Ni", "1a", 0, 0, 0], ["U", "1b", 0, 0, 0.5], ["U", "2i", 0.4717, 0.5526, 0.2265], ["O", "2i", 0.0881, 0.9196, 0.2524], ["O", "2i", 0.2265, 0.3334, 0.3513], ["O", "2i", 0.2869, 0.2356, 0.8715], ["O", "2i", 0.3088, 0.69, 0.9628], ["O", "2i", 0.3212, 0.7153, 0.531]], "relaxed_in": "r²SCAN+U (U = 2.4 eV on Ni and 1 eV on uranium)", "starting_structure": "a calculated one from the Open Quantum Materials Database"}, "ground_state": {"method": "r²SCAN+U", "program": "dft", "energy_above_hull_meV_per_atom": 0, "magnetic_order": "antiferromagnetic"}, "notes_on_the_results": {"notes": ["The direction of the lowest principal value lies 13° from c.", "The conductivity would be 7% higher without four-phonon scattering, and unchanged in the relaxation-time approximation.", "Our own correction for the longest sound waves, which phono3py's mesh samples poorly, gives 11% of the conductivity.", "The grains' walls are taken to scatter every phonon. The conductivity in grains includes 0.35 W/(m K) of tunnelling, which was calculated again with the walls' scattering added to the modes' widths. The values by axis within one grain include tunnelling.", "Tunnelling isn't calculated again for the mean values without four-phonon scattering and with one isotope of each element, but is held at 0.35 W/(m K).", "By the fitted force constants, the lowest optical mode at Γ is 86 cm⁻¹, with 83% of its kinetic energy on O (33% on O3 and 20% on O4) and 17% on U (17% on U2); and the lowest mode of the waves that double the cell, at q = (0, 0, 1/2), is 51 cm⁻¹, with 86% of its kinetic energy on U (51% on U2 and 35% on U1) and 14% on O. A mode can be low because its atoms are heavy, so these shares needn't show which atom is held most loosely.", "A separate calculation of its harmonic spectrum, by frozen waves, found no imaginary mode at its own wavevectors."]}, "run_times": {"this_property": ["Drawing of randomly displaced supercells: 3 s on 4 vCPUs (AMD EPYC).", "r²SCAN+U single point, 74 runs (spin-polarised): from 94 s (140 atoms, 1 k-point) to 42 min (140 atoms, 6 k-points) on 16 vCPUs, summing to 10 h.", "PBEsol+U single point, 2 runs (28 atoms, spin-polarised): 32 s (24 k-points) and 94 s (105 k-points) on 16 vCPUs (AMD EPYC).", "PBEsol+U relaxation (28 atoms, 24 k-points, spin-polarised, 9 steps): 3.4 min on 16 vCPUs (AMD EPYC).", "PBEsol+U single point with band energies, 2 runs (28 atoms, 105 k-points, spin-polarised): 99 s (bands at 30 k-points) and 2.1 min (bands at 112 k-points) on 16 vCPUs (AMD EPYC).", "PBEsol+U DFPT permittivity and Born charges with their ground state (28 atoms, 48 k-points, 96-point k-mesh for the field's response in a reduced basis, spin-polarised): 13 min on 16 vCPUs (AMD EPYC).", "phono3py and FourPhonon, phonon Boltzmann transport with three-phonon scattering and randomly sampled four-phonon processes, after a fit of force constants to given forces (14 atoms, 567 three-phonon q-points): 7.8 min on 16 vCPUs (AMD EPYC).", "Together these used 168 vCPU-hours."]}}